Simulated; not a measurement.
{"film": "amorphous Ga–Zn oxide (Ga:Zn = 1:1)", "defect": "one H in an oxygen vacancy", "method": "Plane-wave PAW DFT in VASP 6.6.1, with the potentials In_d, Ga_d_GW, Zn, O and H, at 450 eV, in a periodic amorphous cell of about 72 metal atoms, made self-consistent at the one k-point (¼, ¼, ¼). Each run begins with a rough one in PBEsol, which in a charged cell gives a BRMIX warning, as it starts from neutral atoms. Every run is a single point at a structure that r²SCAN relaxed in our DFT code, in a cell that a learned potential had quenched. A defect's structure is a minimum from a search about one site. It needn't be the lowest there, nor its charge the stable one. The cell has one defect for about 100 O, and a uniform background cancels any charge. Its O are matched to the perfect film's by the least movement, which also names any vacant site, and a distance from the defect is from the nearest of that site and its H. r²SCAN and LAK are meta-GGAs, and HSE06 is a screened hybrid. A quadrupole coupling, as NMR sees it, is C_Q = eQV_zz/h, where V_zz is the largest principal value in size of the electric field gradient at the nucleus, with the atoms at rest and no spin. η is that tensor's asymmetry, from 0 to 1, and near 1 the sign of C_Q means little. Q is 2.85783 for ²H, −25.58 for ¹⁷O, 772 for ¹¹⁵In, 107 for ⁷¹Ga and 122 for ⁶⁷Zn, in mb (Pyykkö, Mol. Phys. 116, 1328, 2018), the last good to 8%. The cores are frozen, so their polarisation is left out. The atoms described are any H, any hydroxyl's O, the nearest metal to any H on metal and, where electrons are trapped, the nearby metal or pair of metals whose spheres gain most s electrons in r²SCAN. Beside an H, those must also match the metals that hold the electrons in our DFT code. If that leaves no O or no metal, the most changed one is added, which is that within 4 Å whose 1s level the defect moves most, up or down. In, Ga and Zn count as bonded to O within 2.65, 2.35 and 2.5 Å, and to H within 2.45, 2.2 and 2.25, and H to O within 1.3.", "film's_making": "The film is modelled by 8 cubic, periodic and stoichiometric cells of 162 atoms, with no surface and no hydrogen of their own. A learned potential cooled each from a melt, at 10 K/ps from 1,900 to 700 K, at no pressure. r²SCAN relaxed the cells to zero pressure, though a cube keeps a shear stress of about 1 GPa, and aged them: it put a vacancy (neutral, and +2) or a proton at each O, or a hydride beside each metal atom, relaxed, undid that and relaxed again, and kept any form that was over 0.04 eV lower with no O–O or metal–metal bond. A wider search can still find lower ones. A sputtered or ALD film isn't made so, and its structure may differ.", "known_errors": "Against PySCF's r²SCAN with all electrons in 11 small molecules, the gradients at In, Ga and Zn were on average 10 to 12% too small with the usual potentials, and 2 to 4% with semicore ones, which free the next s and p shells. With either they were about 4% too small at O, and 3% too large at H. In four cells of amorphous InGaZnO₄, semicore potentials raised In's by 10%, Ga's by 9% and Zn's by 4%. No value here is corrected for that. In five defects' cells with the usual potentials, a cutoff of 600 eV or four k-points moved an element's in r²SCAN by under 1% on average. No larger cell was tried, and no second code has repeated a film.", "lab_check": "Against seven measured couplings of Zn, Ga and O in crystalline oxides and hydroxides, r²SCAN's median miss was 20%, which misses our bar of 15%, LAK's 20% and HSE06's 18%. r²SCAN's were 20 to 26% too small at three Ga, 43% at the one Zn, and up to 17% too large at three O. With semicore potentials, which we tried afterwards, its median miss was 18%. We found none at In or H, or in a film.", "series": "Quadrupole couplings: single H atoms in oxygen vacancies in amorphous Ga–Zn oxide (Ga:Zn = 1:1)", "cell": {"name": "cell 2, site 98, from a later search", "atoms_with_no_defect": "Ga36 Zn36 O90", "side_Å": 12.53, "film's_density_g/cm³": 5.17}, "charge": "−1", "hydrogen_is": "H on metal", "metals_about_the_vacant_site_in_the_perfect_film": "Ga2Zn2", "atoms_within_4_Å_of_the_defect_or_described_below,_by_their_numbers_in_this_cell,_xyz_in_Å": "the vacant site: -0.02 0.08 -0.45; H 161: 0.00 0.00 0.00; Ga 35: 1.64 -0.08 -0.13; Zn 51: -1.10 0.69 1.30; Ga 6: -1.08 -1.80 -1.22; O 75: -0.47 -0.79 -2.58; Zn 44: -0.81 1.09 -2.50; O 89: 1.92 -0.89 1.56; O 84: 2.10 1.67 -0.41; O 157: -0.06 -2.74 -0.02; Zn 63: 0.22 -2.12 1.75; O 92: 0.27 1.64 2.24; O 85: -2.58 -1.04 -0.31; Zn 60: 0.62 2.66 -1.39; O 73: -1.34 -1.03 2.26; O 112: 2.32 -1.23 -1.34; Zn 47: 1.44 -1.12 -3.09; O 118: -2.78 1.47 0.93; Zn 54: 1.34 0.31 3.04; O 83: -2.72 1.72 -1.87; O 141: 2.00 0.80 -3.32; Ga 13: -3.58 0.59 -0.59; Zn 57: -3.17 -1.76 1.48", "about_this_form": ["A wider search in r²SCAN has since found a lower form at this site and charge.", "In r²SCAN this form's highest filled level lies over the conduction edge or within 0.3 eV of it, so in a larger cell the band may take its electrons.", "Its H is bonded as at charge +1, and metals nearby trap the two further electrons. Except in Ga-rich films with no In, such forms nearly always lie over their site's form at +1 in HSE06, even with the Fermi level at the conduction edge."], "nuclei": [{"nucleus": "²H of atom 161", "is": "an H on metal", "neighbours_(and_how_many_O_each_metal_has)": "Ga at 1.65 Å (3 O), Zn at 1.84 Å (3 O); nearest O at 2.63 and 2.71 Å", "C_Q_MHz": {"r²SCAN": 0.064, "LAK": 0.066, "HSE06": 0.067}, "η": {"r²SCAN": 0.31, "LAK": 0.31, "HSE06": 0.32}}, {"nucleus": "¹⁷O of atom 141", "is": "the most changed O within 4 Å", "neighbours_(and_how_many_O_each_metal_has)": "Ga at 1.81 Å (4 O), Zn at 1.92 Å (4 O), Zn at 2.01 Å (4 O)", "from_the_defect_Å": 3.58, "in_the_perfect_film": "Ga at 1.83 Å (4 O), Zn at 1.99 Å (4 O), Zn at 2.07 Å (4 O), Zn at 2.20 Å (4 O)", "moved_from_there_Å": 0.43, "in_the_perfect_film_in_r²SCAN": {"C_Q_MHz": -1.4, "η": 0.79}, "C_Q_MHz": {"r²SCAN": 5.42, "LAK": 5.2, "HSE06": 5.62}, "η": {"r²SCAN": 0.25, "LAK": 0.25, "HSE06": 0.27}}, {"nucleus": "⁷¹Ga of atom 35", "is": "the nearest metal to an H on metal", "neighbours": "O at 1.80, 1.83 and 1.89 Å; H at 1.65 Å; nearest metal Zn at 3.11 Å", "from_the_defect_Å": 1.65, "in_the_perfect_film": "O at 1.80, 1.85, 1.86 and 1.90 Å; nearest metal Zn at 2.66 Å", "moved_from_there_Å": 0.24, "in_the_perfect_film_in_r²SCAN": {"C_Q_MHz": 14.5, "η": 0.65}, "C_Q_MHz": {"r²SCAN": 18.0, "LAK": 18.0, "HSE06": 19.0}, "η": {"r²SCAN": 0.66, "LAK": 0.66, "HSE06": 0.66}}, {"nucleus": "⁶⁷Zn of atom 60", "is": "a metal with a share of the trapped electrons", "neighbours": "O at 2.03, 2.09 and 2.36 Å; nearest metal Zn at 2.40 Å", "from_the_defect_Å": 2.82, "in_the_perfect_film": "O at 1.88, 1.99, 2.07 and 2.07 Å; nearest metal Ga at 2.66 Å", "moved_from_there_Å": 0.9, "s_electrons_gained_in_r²SCAN": 0.14, "in_the_perfect_film_in_r²SCAN": {"C_Q_MHz": -22.9, "η": 0.31}, "C_Q_MHz": {"r²SCAN": 38.1, "LAK": 38.8, "HSE06": 38.9}, "η": {"r²SCAN": 0.38, "LAK": 0.36, "HSE06": 0.36}}, {"nucleus": "⁶⁷Zn of atom 44", "is": "a metal with a share of the trapped electrons", "neighbours": "O at 1.92, 2.06 and 2.10 Å; nearest metal Zn at 2.40 Å", "from_the_defect_Å": 2.42, "in_the_perfect_film": "O at 1.87, 1.98, 2.03 and 2.11 Å; nearest metal Zn at 2.79 Å", "moved_from_there_Å": 1.15, "s_electrons_gained_in_r²SCAN": 0.09, "in_the_perfect_film_in_r²SCAN": {"C_Q_MHz": -24.9, "η": 0.61}, "C_Q_MHz": {"r²SCAN": -20.8, "LAK": -21.3, "HSE06": -22.1}, "η": {"r²SCAN": 0.31, "LAK": 0.31, "HSE06": 0.32}}], "other_atoms_within_4_Å": {"columns": "the atom (and its neighbours), its distance from the defect in Å, C_Q in MHz in the perfect film in r²SCAN, the same here in r²SCAN, LAK and HSE06, and η here in r²SCAN", "rows": ["Zn 51 (3 O and 1 H, was 4 O) 1.84 -12.2 27.3 27.6 27.5 0.53", "Ga 6 (4 O, was 5 O) 2.29 -15.0 -20.3 -20.4 -21.5 0.68", "O 75 (GaZn2) 2.35 5.30 4.62 4.34 4.76 0.62", "O 89 (Ga2Zn2) 2.63 2.25 2.24 2.11 2.36 0.20", "O 84 (Ga2Zn) 2.65 -4.69 -4.36 -4.12 -4.68 0.98", "O 157 (GaZn2) 2.74 4.68 4.53 4.26 4.67 0.84", "Zn 63 (4 O) 2.76 -17.5 -14.1 -14.3 -14.5 0.41", "O 92 (GaZn2) 2.79 5.02 5.06 4.69 5.22 0.56", "O 85 (Ga2Zn2) 2.80 2.90 3.13 3.05 3.16 0.80", "O 73 (Zn4) 2.82 0.96 -0.84 -0.83 -0.84 0.31", "O 112 (GaZn2) 2.82 5.35 5.50 5.17 5.66 0.70", "Zn 47 (4 O) 3.24 23.6 -11.3 -11.6 -11.6 0.91", "O 118 (Ga2Zn) 3.28 4.42 4.51 4.30 4.61 0.19", "Zn 54 (4 O) 3.34 -19.3 -16.7 -16.8 -17.4 0.63", "O 83 (Ga2Zn2) 3.46 3.03 -3.10 -2.96 -3.26 0.35", "Ga 13 (5 O) 3.60 -20.5 -15.7 -15.6 -16.2 0.58", "Zn 57 (5 O) 3.91 13.0 13.0 13.3 13.1 0.70"]}, "run_times": ["r²SCAN ground state, with core levels and field gradients, in VASP, 2 runs (162 atoms): 400 to 539 s each on 16 vCPUs (Intel Xeon).", "LAK ground state, with core levels and field gradients, in VASP (162 atoms): 671 s on 16 vCPUs (AMD EPYC).", "HSE06 ground state, with core levels and field gradients, in VASP (162 atoms): 2,974 s on 16 vCPUs (AMD EPYC)."]}